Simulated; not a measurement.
{"formula": "NbBr5", "space_group": "P-1", "property": "the gap and the moments in a hybrid functional", "method": {"name": "a hybrid functional, starting from the crystal as relaxed in r²SCAN+rVV10", "program": "dft", "settings": {"hybrid": "r2SCANh"}, "run_in": "r²SCANh", "as_run": ["The DFT code calculated the crystal as relaxed in r²SCAN+rVV10, with no atom moved, in r²SCANh, which has 10% exact exchange at every range, with the rest of exchange and correlation from r²SCAN."], "in_general": "Bands and any moments are made self-consistent in the hybrid from the ground state's magnetic order, with atoms held and without spin–orbit coupling. The less a crystal screens, the more exact exchange it needs. In our tests against 125 nonmagnetic solids' measured gaps, HSE06 was mostly nearer where PBE0 gave under 5 eV, which averaged 0.5 too wide. PBE0 was nearer above. Beyond 6.5 eV both fell short. The DFT code gives the levels and the moments, and our own scripts find the band edges among them."}, "notes": ["The DFT code calculated the crystal as relaxed in r²SCAN+rVV10, with no atom moved, in r²SCANh, which has 10% exact exchange at every range, with the rest of exchange and correlation from r²SCAN."], "values": {"band_gap_by_r²SCANh_in_eV": 2.36}, "structure": {"cell": {"a": 6.485, "b": 7.067, "c": 9.614, "alpha": 108.93, "beta": 90.89, "gamma": 116.15}, "sites": [["Nb", "2i", 0.1073, 0.2225, 0.2236], ["Br", "2i", 0.0763, 0.8139, 0.5621], ["Br", "2i", 0.1236, 0.6156, 0.8516], ["Br", "2i", 0.2479, 0.1873, 0.9547], ["Br", "2i", 0.3105, 0.0051, 0.2484], ["Br", "2i", 0.4559, 0.5861, 0.3348]], "relaxed_in": "r²SCAN+rVV10", "starting_structure": "a measured one from the Crystallography Open Database"}, "notes_on_the_results": {"notes": ["Band gap (r²SCANh): 2.36 eV, indirect, from a point near k = (0.14, −0.15, 0.04) to a point near k = (0.28, 0.19, −0.35). The least direct gap is 2.45 eV, at a point near k = (−0.19, 0.15, 0.01). r²SCAN+rVV10's own gap is 1.75 eV, and its least direct gap is 1.83 eV. Here k is in the reciprocal axes of the conventional cell."]}, "run_times": {"this_calculation": ["r²SCANh single point with band energies (12 atoms, 32 k-points, bands at 4 k-points): 19 s on 32 vCPUs (Intel Xeon)."]}}